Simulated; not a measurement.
{"formula": "FrClF4", "space_group": "C2/c", "property": "lattice thermal conductivity", "of": {"temperature_K": 300}, "method": {"name": "the phonons' Boltzmann equation with three-phonon, four-phonon and isotope scattering, and wave-like tunnelling between branches, on forces from r²SCAN", "program": "The DFT code, phono3py 4.13 and FourPhonon 1.3, with our own scripts for the force constants", "known_error": "In our tests near 300 K, some in PBEsol, crystals that were too anharmonic for this method or had imaginary modes came out at 0.3 to 4 times the measured value."}, "notes": ["The crystal is taken as perfectly ordered, and any mixing of its elements on one kind of site, as in a solid solution, would usually lower the conductivity, and greatly if their masses differ widely.", "An element's sites are numbered in the order in which the structure lists them.", "Fr is taken as one isotope, and the defects that radioactive decay leaves in a real crystal, which lower its conductivity, are left out.", "Wavevectors q are in the reciprocal axes of the conventional cell.", "The vibrations are calculated without spin–orbit coupling, which can shift them with such heavy atoms.", "The remaining notes are on the crystal's structure and ground state.", "Nearly all the compounds of Fr from which the hull is built are copies of like elements' compounds, so a missing competing phase is likelier than usual.", "The gap of a halide in r²SCAN is typically 25 to 35% too narrow, by our tests."], "caution": "Some of these results are doubtful; see the notes after them.", "values": {"conductivity_W_per_m_K": null}, "structure": {"cell": {"a": 11.024, "b": 5.689, "c": 8.752, "beta": 109.63}, "sites": [["Fr", "4e", 0, 0.2039, 0.25], ["Cl", "4c", 0.25, 0.25, 0], ["F", "8f", 0.0781, 0.3072, 0.9347], ["F", "8f", 0.2253, 0.0105, 0.606]], "relaxed_in": "r²SCAN", "starting_structure": "a guess, made by putting other elements into another crystal's structure, with its cell estimated from like compounds, by learned potentials and a fit to DFT's volumes"}, "ground_state": {"method": "r²SCAN", "program": "dft", "energy_above_hull_meV_per_atom": 0, "magnetic_order": "none"}, "notes_on_the_results": {"notes": ["The conductivity isn't settled, since at 300 K the calculated widths of its phonons are on average 26.1% of their frequencies, counting none as over 100%, and we trust this perturbation theory only up to 8%. Without four-phonon scattering, whose calculated rates are unsure once they are so high, the mean width would be 6.3%. The fitted force constants give no imaginary phonon.", "The solution itself came to 0.49 W/(m K), as a mean over directions. That and the figures below may be far off, and count as no values. In our tests, crystals that were too anharmonic mostly came out at 0.4 to 0.9 times their measured conductivities, but CuI at 4 times. The force constants were fitted to the forces in 118 randomly displaced supercells, with Born charges found by perturbation theory with r²SCAN.", "By direction, the solution came to 0.60 W/(m K) along a, 0.51 along b and 0.36 along c, and its principal values are 0.35, 0.51 and 0.61. The lowest lies 7° from the normal to a and b.", "The heat capacity is 1.69 MJ/(m³ K). In displacements as large as classical thermal motion's, the cubic forces are 17% of the harmonic ones. The strongest bonds set that figure, which says little of a loosely held atom. Over all the modes, most of which carry little heat, the phonons' widths are on average 26.1% of their frequencies, and would be 6.3% without four-phonon scattering. Four-phonon collisions make 50% of the scattering of those that carry the heat.", "Half of the heat is carried by phonons below 25 cm⁻¹, and nine tenths below 589, in a spectrum that reaches 636 and whose widest gap runs from 278 to 385. Half is carried by free paths of over 2.1 nm, in modes that hold 1.8% of the heat capacity. Half is carried by phonons that are faster than 1.4 km/s, and half by those that live longer than 1.5 ps. These medians follow whichever modes still carry the heat, so more scattering can raise them.", "By frequency, in steps of 100 cm⁻¹ from zero, the shares of the heat are 72, 1, 1, 0, 0, 19 and 7%. By branch, counted from the lowest at each wavevector, the first 6 carry 20, 20, 19, 2, 6 and 2%, and the other 30 together 31%.", "These are the 8 modes with the largest shares of the heat on this mesh of 770 wavevectors, each with its number of equivalent wavevectors, its frequency, speed and lifetime, and their joint share: branch 3 at q = (0, 1/11, 0), ×2, 11 cm⁻¹, 2.0 km/s, 16 ps, 2.5%; branch 3 at q = (1/5, 0, 0), ×2, 13 cm⁻¹, 2.0 km/s, 11 ps, 2.0%; branch 3 at q = (0, 0, 1/7), ×2, 11 cm⁻¹, 2.0 km/s, 10 ps, 1.7%; branch 1 at q = (1/5, 0, 0), ×2, 7 cm⁻¹, 1.4 km/s, 17 ps, 1.5%; branch 2 at q = (1/5, 0, −1/7), ×2, 7 cm⁻¹, 1.3 km/s, 20 ps, 1.4%; branch 2 at q = (0, 1/11, 1/7), ×4, 8 cm⁻¹, 1.4 km/s, 10 ps, 1.4%; branch 3 at q = (0, 1/11, 1/7), ×4, 17 cm⁻¹, 2.0 km/s, 4.8 ps, 1.4%; branch 3 at q = (1/5, 1/11, −1/7), ×4, 19 cm⁻¹, 2.1 km/s, 4.1 ps, 1.3%. The modes nearest Γ also stand for the longer waves that the mesh misses, so their shares, and those of the lowest frequencies, depend on the mesh. The four-phonon rates are sampled at random, so the lifetime and share of a mode that is scattered mostly that way can be far off.", "It would be 55% higher without four-phonon scattering, 1% higher with one isotope of each element, and the same by relaxation times, which treat every collision as resisting the flow. Tunnelling between modes gives 63% of it, or 0.31 W/(m K), which is left out of the shares of the heat above. Our own correction for the longest sound waves, which phono3py's mesh samples poorly, gives 4% of the conductivity. In grains of 100 nm, whose walls scatter every phonon, it is 0.48 W/(m K), or 98% as much. That includes 0.31 W/(m K) of tunnelling, which was calculated again with the walls' scattering added to the modes' widths. Of the heat in those grains, tunnelling aside, half is carried below 26 cm⁻¹ and nine tenths below 589, and the lowest three branches carry 56%. With tunnelling, the conductivity within such a grain is 0.59 W/(m K) along a, 0.50 along b and 0.35 along c. Tunnelling isn't calculated again for the mean values without four-phonon scattering and with one isotope of each element, but is held at 0.31 W/(m K).", "By the fitted force constants, the lowest optical mode at Γ is 37 cm⁻¹, moving the atoms mostly along a, with 96% of its kinetic energy on Fr; and the lowest mode of the waves that double the cell, at q = (0, 0, 1/2), is 18 cm⁻¹, with 71% of its kinetic energy on Fr and 21% on F (13% on F1). Under 40 cm⁻¹ the fit can be off by tens of cm⁻¹, and can hide a weak instability. A mode can be low because its atoms are heavy, so these shares needn't show which atom is held most loosely.", "At 300 K its phonons are strongly damped. Heat then also shifts their frequencies, which is left out, and can change the value by a third or more.", "A separate calculation of its harmonic spectrum, by frozen waves, found no imaginary mode at its own wavevectors."]}, "run_times": {"this_property": ["Drawing of randomly displaced supercells: 1 s on 4 vCPUs (AMD EPYC).", "r²SCAN single point, 64 runs: from 18 s (48 atoms, 6 k-points) to 69 s (60 atoms, 6 k-points) on 16 vCPUs (Intel Xeon), summing to 40 min.", "r²SCAN single point, 58 runs: from 31 s (36 atoms, 4 k-points) to 2.4 min (60 atoms, 3 k-points) on 4 vCPUs (Intel Xeon), summing to 71 min.", "r²SCAN DFPT permittivity and Born charges with their ground state (12 atoms, 48 k-points, 96-point k-mesh for the field's response in a reduced basis, 256-point k-mesh for the sum of the electric susceptibility): 3.4 min on 16 vCPUs (Intel Xeon).", "phono3py and FourPhonon, phonon Boltzmann transport with three-phonon scattering and randomly sampled four-phonon processes, after a fit of force constants to given forces (12 atoms, 770 three-phonon q-points): 8.5 min on 16 vCPUs (AMD EPYC).", "Together these used 19 vCPU-hours."]}}